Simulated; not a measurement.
{"material": "amorphous SiO₂/largely crystalline HfO₂ with an oxide layer of 75% Pa and 25% Ga", "family": "dipole layers between amorphous silica and largely crystalline hafnia", "design": {"dopant": "Pa", "codopant": "Ga", "share": 25}, "added_cations_1e14_per_cm2": {"Ga": 1.81, "Pa": 5.44}, "method": "Learned potentials made this structure. NEP89 quenched the two films, and PET-MAD relaxed them, and then, with every mass set to 25 u, melted the middle of the stack at 5000 K, held it at 3200 K for 4.5 ps, cooled it to 1400 K in 9 ps and then to 100 K, and relaxed it. r²SCAN at 500 eV (PAW, Γ point, dipole correction) then relaxed it for up to 12 steps, towards 0.12 eV/Å. Atoms tagged 0 stayed where the potentials put them, and those tagged 2 moved as one body. The undoped stacks' and crystalline oxides' values were calculated beforehand in the DFT code, with the same PAW files. A threshold shift is the vacuum step of a blank, which is the same stack with a layer of HfO₂, less this stack's.", "check_against_measurements": "This method missed its check: for six elements, differences between mean shifts were 0.32 V off, where 0.25 was allowed and predicting no change gives 0.44. That supports a large change's direction, and not its size. The other quantities are unchecked. No measured shift was compared for Ga. No measured shift was compared for Pa.", "limits": "There is no silicon channel, gate metal or fixed charge, and the layer was put at the interface by hand. The potentials have no explicit long-range electrostatics. PET-MAD's energies favour large dipoles more than r²SCAN's do, so it probably exaggerates differences between layers. The slab's free faces can set its gap. The melt's height is fixed by an assumed volume for each oxide, which the added thickness mostly repeats.", "note": "This is one small glass. Its step scatters from glass to glass by 0.6 to 1.2 V, depending on the layer, so only the mean of many is a prediction. A state's shares are as the DFT code divides it among the atoms, and another division would give other shares.", "zero_of_the_shifts": "The blank only adds HfO₂ to HfO₂, which should shift nothing, yet its vacuum step lies 0.26 ± 0.05 V from that of the stack with no layer, for an unknown cause. So the zero of these shifts is unsure by about that much, and those from the blank were mostly more negative than the measured ones. This layer's mean shift is negative from the blank and positive from the stack with no layer, so the calculation doesn't show which way it moves a threshold.", "threshold_shift_of_all_cells_V": {"mean": -0.136, "standard_error": 0.065, "cells": 128, "mean_from_the_stack_with_no_layer": 0.129}, "r2SCAN": {"vacuum_step_hafnia_less_silica_eV": -1.626, "slab_gap_eV": 2.599, "highest_filled_state_shares": {"Si": 0.04, "O": 0.94, "Hf": 0.0, "Pa": 0.02, "Ga": 0.0}, "lowest_empty_state_shares": {"Si": 0.0, "O": 0.11, "Hf": 0.0, "Pa": 0.89, "Ga": 0.0}, "threshold_shift_V": -0.306, "largest_force_left_eV_per_angstrom": 0.345, "dopants": {"Ga": {"effective_coordination_number": 3.92, "oxygen_bond_angstrom": 1.837, "share_of_its_oxygens_on_Si": 0.25, "share_of_its_oxygens_on_Hf": 0.5}, "Pa": {"effective_coordination_number": 5.37, "oxygen_bond_angstrom": 2.179, "share_of_its_oxygens_on_Si": 0.31, "share_of_its_oxygens_on_Hf": 0.54}}, "Si_O_Si_bridges": 42, "oxygens_on_one_Si": 12, "O_O_bonds": 0}, "structure_from_the_learned_potentials": {"cell_angstrom": [10.5, 10.5, 30.0], "elements": "Si O O O O Si Si O O O Si O Si O O Si Si O Si Si O O O O O O O Si O O Si O O O O O O O Si O Si Si O O Si O Si O O O O Si O O O O Si O O O Si O O Si O O Si O O Si Si Si O Hf Hf O O O O O O O O Hf O Hf O O O O O Hf O Hf O Hf O O O O O Hf Hf O O Hf Hf O O O O O Hf Hf O O O O Hf Hf O O O O Hf Hf O O O O Hf Hf O O Hf Hf O Hf Hf O O O Hf O O O O O Pa O Ga O Pa O O Pa O O O O O Pa Pa O Pa Ga O O O O", "tags": "00000101101101110010101010110010110000110110010101101101111000011010010022122212111111222121212112212111221211122211112212211211122222211221221111111111111111111111111111", "positions_angstrom": [[2.89, 8.423, 6.073], [7.888, 6.806, 6.421], [8.286, 2.009, 7.399], [9.665, 8.575, 5.925], [4.387, 8.602, 5.497], [6.514, 9.769, 16.095], [6.776, 9.222, 8.954], [4.193, 3.596, 9.867], [7.018, 8.788, 19.053], [8.072, 8.752, 8.09], [8.858, 9.34, 13.984], [9.792, 5.848, 11.094], [1.938, 3.24, 7.14], [7.089, 0.169, 9.598], [9.13, 3.356, 13.003], [8.622, 5.164, 10.197], [1.843, 8.073, 8.614], [3.144, 2.26, 6.66], [6.23, 5.735, 12.34], [1.388, 6.0, 6.615], [5.884, 2.053, 10.873], [4.971, 0.527, 5.908], [8.735, 7.956, 17.137], [1.742, 9.541, 5.716], [8.823, 3.557, 10.33], [8.966, 5.626, 8.609], [7.177, 5.496, 10.995], [9.18, 2.597, 11.611], [0.643, 9.047, 8.073], [0.4, 2.81, 6.836], [0.729, 1.086, 10.239], [2.182, 4.626, 6.377], [0.193, 7.971, 12.233], [3.461, 8.902, 18.732], [7.006, 9.18, 5.662], [5.868, 2.868, 6.352], [1.496, 6.551, 8.146], [10.315, 5.756, 6.317], [1.307, 8.852, 11.429], [6.668, 8.251, 10.258], [8.16, 8.385, 6.496], [6.837, 0.779, 11.08], [8.241, 1.285, 11.62], [10.125, 0.452, 6.445], [8.85, 5.644, 6.986], [2.339, 9.187, 12.628], [0.329, 9.528, 6.535], [2.058, 8.095, 10.198], [4.987, 1.571, 8.411], [0.181, 2.039, 11.417], [3.211, 2.148, 14.062], [9.874, 1.693, 7.417], [0.558, 10.083, 10.747], [5.954, 7.371, 12.559], [2.157, 7.042, 5.637], [6.166, 10.113, 11.998], [6.78, 8.603, 11.878], [2.236, 3.723, 11.486], [6.989, 5.358, 13.746], [5.635, 9.435, 7.827], [4.702, 1.822, 6.819], [6.578, 3.609, 8.713], [3.113, 8.473, 7.69], [10.477, 6.344, 12.464], [1.317, 7.499, 16.664], [1.97, 3.516, 8.725], [2.68, 3.083, 10.098], [10.328, 1.296, 8.902], [8.047, 4.34, 6.522], [5.455, 2.712, 9.475], [7.188, 3.207, 7.244], [5.518, 9.542, 6.214], [3.53, 2.129, 22.675], [0.03, 0.659, 24.068], [10.42, 9.004, 16.906], [7.026, 2.129, 22.679], [5.275, 4.616, 24.445], [5.281, 7.057, 24.496], [3.006, 6.106, 14.82], [5.282, 9.866, 24.441], [0.212, 8.104, 18.887], [3.948, 3.869, 18.52], [9.012, 5.852, 20.39], [3.524, 10.096, 20.363], [1.853, 1.821, 16.762], [10.497, 4.349, 20.23], [0.027, 4.657, 22.488], [0.024, 7.38, 22.682], [0.035, 9.908, 22.484], [6.426, 2.382, 13.821], [1.783, 9.863, 24.439], [5.014, 2.025, 15.042], [3.527, 4.657, 22.489], [2.221, 7.178, 18.571], [0.028, 2.131, 22.682], [5.248, 7.739, 18.832], [1.821, 8.686, 20.842], [3.528, 7.378, 22.685], [8.776, 4.616, 24.443], [4.006, 6.645, 17.358], [7.032, 7.376, 22.676], [3.441, 4.58, 20.269], [8.558, 7.346, 19.118], [3.828, 6.5, 19.838], [1.782, 1.805, 24.491], [3.531, 0.659, 24.066], [5.506, 4.125, 17.387], [8.774, 7.061, 24.503], [9.682, 6.023, 13.838], [1.807, 0.666, 19.882], [6.097, 2.364, 16.786], [3.534, 9.903, 22.484], [7.028, 5.91, 24.072], [8.776, 3.246, 22.97], [5.313, 3.874, 20.869], [9.849, 8.348, 14.906], [9.297, 5.638, 17.778], [8.427, 3.944, 15.736], [7.027, 0.661, 24.07], [8.778, 8.496, 22.967], [5.175, 8.701, 20.811], [1.776, 4.613, 24.444], [8.782, 9.869, 24.436], [6.66, 6.297, 19.304], [7.196, 4.634, 20.411], [1.778, 8.494, 22.967], [1.329, 9.904, 15.558], [1.467, 5.551, 19.402], [5.14, 0.696, 20.084], [5.276, 1.809, 24.498], [5.277, 3.248, 22.97], [5.281, 8.494, 22.969], [1.772, 7.055, 24.497], [7.029, 9.906, 22.487], [0.023, 5.909, 24.073], [6.828, 10.218, 20.402], [7.158, 3.684, 18.634], [1.779, 3.247, 22.968], [3.525, 5.908, 24.075], [6.556, 5.795, 16.534], [8.776, 1.809, 24.497], [7.029, 4.654, 22.488], [0.208, 9.692, 20.244], [3.921, 8.419, 14.79], [5.838, 8.423, 16.794], [5.302, 0.145, 15.533], [7.501, 0.093, 17.085], [7.447, 9.268, 14.845], [0.871, 1.555, 14.916], [8.748, 3.402, 20.911], [7.696, 3.617, 14.063], [1.776, 3.485, 20.88], [8.295, 1.955, 17.765], [9.741, 0.184, 13.87], [4.76, 5.054, 12.484], [5.008, 6.725, 15.422], [10.352, 2.899, 18.784], [8.9, 8.794, 20.752], [2.311, 1.471, 10.108], [8.259, 8.706, 12.557], [10.398, 0.043, 18.307], [2.856, 4.287, 13.443], [1.924, 8.078, 14.428], [1.538, 6.022, 12.782], [8.872, 5.982, 15.868], [1.091, 1.581, 18.382], [8.129, 0.991, 19.654], [4.65, 4.149, 15.511], [1.099, 3.624, 14.46], [9.688, 1.607, 16.201]]}, "structure_after_r2SCAN": {"cell_angstrom": [10.5, 10.5, 30.0], "elements": "Si O O O O Si Si O O O Si O Si O O Si Si O Si Si O O O O O O O Si O O Si O O O O O O O Si O Si Si O O Si O Si O O O O Si O O O O Si O O O Si O O Si O O Si O O Si Si Si O Hf Hf O O O O O O O O Hf O Hf O O O O O Hf O Hf O Hf O O O O O Hf Hf O O Hf Hf O O O O O Hf Hf O O O O Hf Hf O O O O Hf Hf O O O O Hf Hf O O Hf Hf O Hf Hf O O O Hf O O O O O Pa O Ga O Pa O O Pa O O O O O Pa Pa O Pa Ga O O O O", "tags": "00000101101101110010101010110010110000110110010101101101111000011010010022122212111111222121212112212111221211122211112212211211122222211221221111111111111111111111111111", "positions_angstrom": [[2.89, 8.423, 6.073], [7.888, 6.806, 6.421], [8.286, 2.009, 7.399], [9.665, 8.575, 5.925], [4.387, 8.602, 5.497], [6.992, 9.983, 15.868], [6.776, 9.222, 8.954], [4.206, 3.641, 9.798], [7.138, 9.488, 18.787], [8.072, 8.752, 8.09], [8.94, 9.369, 13.717], [9.899, 5.891, 11.073], [1.938, 3.24, 7.14], [7.117, 0.161, 9.604], [9.29, 3.303, 13.045], [8.704, 5.232, 10.184], [1.843, 8.073, 8.614], [3.144, 2.26, 6.66], [6.381, 5.863, 12.242], [1.388, 6.0, 6.615], [5.869, 2.068, 10.855], [4.971, 0.527, 5.908], [8.83, 8.094, 17.021], [1.742, 9.541, 5.716], [8.851, 3.63, 10.391], [8.966, 5.626, 8.609], [7.27, 5.682, 10.874], [9.25, 2.618, 11.603], [0.643, 9.047, 8.073], [0.4, 2.81, 6.836], [0.77, 1.11, 10.201], [2.182, 4.626, 6.377], [0.308, 8.023, 12.242], [3.666, 9.574, 18.436], [7.006, 9.18, 5.662], [5.868, 2.868, 6.352], [1.496, 6.551, 8.146], [10.315, 5.756, 6.317], [1.375, 8.931, 11.394], [6.565, 8.259, 10.232], [8.16, 8.385, 6.496], [6.864, 0.831, 11.053], [8.271, 1.35, 11.565], [10.125, 0.452, 6.445], [8.85, 5.644, 6.986], [2.367, 9.36, 12.589], [0.329, 9.528, 6.535], [2.102, 8.128, 10.192], [4.987, 1.571, 8.411], [0.252, 2.077, 11.388], [3.252, 2.191, 13.849], [9.874, 1.693, 7.417], [0.563, 10.112, 10.712], [6.042, 7.48, 12.596], [2.157, 7.042, 5.637], [6.223, 10.171, 12.011], [6.817, 8.674, 11.795], [2.35, 3.759, 11.499], [7.274, 5.466, 13.529], [5.635, 9.435, 7.827], [4.702, 1.822, 6.819], [6.578, 3.609, 8.713], [3.113, 8.473, 7.69], [10.653, 6.374, 12.402], [1.366, 8.01, 16.51], [1.97, 3.516, 8.725], [2.711, 3.111, 10.088], [10.328, 1.296, 8.902], [8.047, 4.34, 6.522], [5.45, 2.723, 9.454], [7.188, 3.207, 7.244], [5.518, 9.542, 6.214], [3.706, 2.788, 22.326], [0.205, 1.318, 23.719], [10.262, 9.562, 16.654], [7.201, 2.787, 22.33], [5.45, 5.275, 24.096], [5.456, 7.716, 24.147], [3.327, 6.573, 14.535], [5.457, 10.524, 24.092], [0.236, 8.739, 18.634], [4.135, 4.482, 18.177], [9.203, 6.401, 19.949], [3.697, 10.766, 20.038], [2.191, 2.076, 16.432], [10.669, 4.889, 19.74], [0.202, 5.316, 22.139], [0.2, 8.039, 22.334], [0.21, 10.567, 22.135], [6.394, 2.581, 13.586], [1.958, 10.522, 24.09], [5.068, 2.109, 14.859], [3.703, 5.316, 22.14], [2.329, 7.881, 18.387], [0.203, 2.79, 22.333], [5.378, 8.318, 18.627], [1.986, 9.276, 20.454], [3.703, 8.037, 22.336], [8.951, 5.275, 24.094], [4.081, 7.351, 17.122], [7.208, 8.035, 22.327], [3.597, 5.195, 19.929], [8.642, 8.047, 19.028], [3.964, 7.134, 19.602], [1.957, 2.463, 24.142], [3.706, 1.317, 23.717], [5.63, 4.411, 16.961], [8.949, 7.72, 24.154], [9.943, 6.064, 13.824], [1.967, 1.272, 19.567], [6.243, 2.535, 16.604], [3.709, 10.562, 22.135], [7.204, 6.569, 23.723], [8.952, 3.905, 22.621], [5.474, 4.46, 20.521], [9.923, 8.452, 14.73], [9.739, 5.62, 17.326], [8.224, 4.097, 15.643], [7.202, 1.32, 23.721], [8.953, 9.155, 22.618], [5.342, 9.381, 20.507], [1.951, 5.272, 24.095], [8.957, 10.528, 24.086], [6.828, 6.934, 19.113], [7.344, 5.158, 20.022], [1.953, 9.153, 22.618], [1.224, 10.249, 15.324], [1.65, 6.175, 19.078], [5.279, 1.397, 19.787], [5.451, 2.468, 24.149], [5.452, 3.907, 22.621], [5.456, 9.153, 22.62], [1.947, 7.714, 24.148], [7.204, 10.565, 22.138], [0.199, 6.568, 23.724], [6.949, 10.922, 20.102], [7.3, 4.235, 18.234], [1.954, 3.905, 22.619], [3.7, 6.567, 23.726], [6.49, 6.171, 16.163], [8.951, 2.468, 24.148], [7.204, 5.313, 22.139], [0.384, 10.349, 19.933], [3.751, 9.007, 14.862], [6.138, 8.837, 16.692], [5.796, 0.336, 15.27], [8.292, 0.218, 16.512], [7.526, 9.073, 14.604], [1.128, 1.852, 14.586], [8.93, 3.989, 20.537], [7.752, 3.704, 13.89], [1.938, 4.099, 20.505], [8.526, 2.523, 17.331], [9.658, 0.274, 13.711], [4.938, 5.156, 12.294], [5.091, 7.511, 15.243], [10.55, 3.324, 18.437], [9.03, 9.509, 20.478], [2.354, 1.489, 10.095], [8.369, 8.721, 12.295], [10.538, 0.612, 17.991], [3.125, 4.528, 13.339], [1.852, 8.305, 14.396], [1.724, 6.082, 12.608], [8.887, 6.209, 15.715], [1.306, 2.072, 17.988], [8.217, 1.602, 19.15], [4.623, 4.15, 15.21], [1.392, 3.912, 14.326], [10.03, 2.194, 15.879]]}, "run_times": ["melt and quench of 2 cells with the learned potential PET-MAD, 64 runs (170 atoms): 2,707 to 6,638 s each on 4 vCPUs (AMD EPYC, Intel Xeon).", "r²SCAN relaxation, 128 runs (170 atoms): 291 to 1,567 s each on 16 vCPUs (AMD EPYC, Intel Xeon).", "HSE06 single point, 4 runs (170 atoms): 476 to 1,054 s each on 16 vCPUs (AMD EPYC, Intel Xeon)."]}